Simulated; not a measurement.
{"formula": "CePt2", "space_group": "Fd-3m", "property": "relaxed structure and ground state", "method": {"name": "r²SCAN+rVV10", "program": "dft", "spin_orbit_shift_from": {"band gap": "r²SCAN+rVV10+SOC", "formation energy": "r²SCAN+rVV10+SOC"}, "in_general": "The crystal is relaxed with density functional theory in a plane-wave PAW code, using r²SCAN+rVV10, with spin. That is r²SCAN, a meta-GGA functional, with the nonlocal rVV10 term for dispersion forces. DFT starts from a learned potential's guess (PET-MAD or PET-OMat) where that lies near the starting structure, and from the starting structure too where the guess goes far. A few collinear magnetic orders are tried wherever a moment survives, and the relaxation keeps the starting symmetry unless such an order lowers it. All this is at 0 K, for perfectly ordered crystals, without zero-point energy, spin–orbit coupling or a Hubbard U."}, "notes": ["r²SCAN leaves the 4f electron of trivalent Ce at the Fermi level, which can make an insulator a metal. A partly filled 4f shell has several states in r²SCAN, and a calculation can end in one that is up to 0.1 eV per atom above the lowest."], "values": {"volume_Å3_per_atom": 19.19, "density_g_per_cm3": 15.29, "formation_energy_eV_per_atom": -1.104, "cohesive_energy_eV_per_atom": 6.63, "band_gap_eV": 0.0, "formation_energy_with_spin_orbit_eV_per_atom": -1.084, "band_gap_with_spin_orbit_eV": 0.0, "magnetic_order": "ferromagnetic", "net_spin_moment_μB_per_formula_unit": 0.99, "largest_atomic_spin_moment_μB": 0.99}, "structure": {"origin_choice": 2, "cell": {"a": 7.723}, "sites": [["Ce", "8a", 0.125, 0.125, 0.125], ["Pt", "16d", 0.5, 0.5, 0.5]], "relaxed_in": "r²SCAN+rVV10", "starting_structure": "a calculated one from the Materials Project", "before_relaxation": {"space_group": "Fd-3m", "origin_choice": 2, "cell": {"a": 7.762}, "sites": [["Ce", "8a", 0.125, 0.125, 0.125], ["Pt", "16d", 0.5, 0.5, 0.5]]}}, "notes_on_the_results": {"notes": ["Relaxed CePt₂: space group Fd-3m, 6 atoms in the primitive cell, 19.19 Å³ per atom, 15.29 g/cm³", "Neighbours: Ce has 12 Pt at 3.20 Å and 4 Ce at 3.34 Å. Pt has 6 Pt at 2.73 Å and 6 Ce at 3.20 Å [icosahedron].", "Formation energy: −1.104 eV per atom, from fcc Ce (space group Fm-3m) and fcc Pt (space group Fm-3m).", "Cohesive energy: 6.63 eV per atom, from free atoms. The elements' own are Ce 4.35, Pt 6.12. The calculated values leave out spin–orbit coupling, which lowers the cohesive energy of this crystal by 0.37 eV per atom, to 6.26. That estimate combines the change in its formation energy with those in the elements' own cohesive energies.", "Magnetism: ferromagnetic, with a net moment of 0.99 μB per formula unit (μ₀M = 0.201 T). The moments within atomic spheres, whose radii are about 0.4 of each atom's shortest bond and so grow with it, are Ce 0.99, Pt −0.05 μB.", "This is the lowest state found from seven collinear starts. On the structure relaxed from parallel spins, rougher runs with fewer k-points give the states these energies in meV per Ce, by the share of Ce–Ce pairs that are opposed: parallel, 0; 1/4 at 3.33 Å and 3/4 at 6.39 Å, +9.8; 1/4 at 3.33 Å and 7/12 at 6.39 Å, +9.8; 3/4 at 3.33 Å and 1/4 at 6.39 Å, +21; all at 3.33 Å and all at 6.39 Å, +30. With each relaxed and with the full k-points, the best other state of short period lies 9.1 meV per Ce higher. An order that turns over less often, as with two layers up and two down, or unevenly, as with one spin in four, lies closer to parallel spins, at +8.6 meV per Ce with the full k-points, but isn't counted as the best other state. The list leaves out the state without moments, which lies at +236.", "Band gap (r²SCAN+rVV10): none, so it is a metal. The density of states at the Fermi level, averaged over about 0.1 eV, is 0.46 per eV per atom. Its spin polarisation is 36%, in favour of the majority spin.", "In r²SCAN+rVV10 it is a metal with spin–orbit coupling and without it. The coupling raises the density of states at the Fermi level by 0.25 per eV per atom, to 0.71.", "Spin moments in μB with the coupling (and without it, on the same k-mesh), started from the ground state's own along c: Ce 0.98 (1.02), net 1.03 (1.07) per formula unit. Orbital moments aren't counted, and trivalent Ce's opposes its spin and is usually larger, so a small change in its spin doesn't show that the coupling matters little.", "In r²SCAN+rVV10 the coupling raises the formation energy by 0.020 eV per atom, to −1.084."]}, "run_times": {"this_calculation": ["r²SCAN+rVV10 single point, 8 runs (6 atoms): from 12 s (7×7×7 k-mesh, light settings) to 52 s (1,024 k-points, spin-polarised) on 4 vCPUs (AMD EPYC), summing to 4.2 min.", "r²SCAN+rVV10 single point, 6 runs (spin-polarised): from 32 s (12 atoms, 256 k-points, light settings) to 6.4 min (24 atoms, 256 k-points) on 16 vCPUs, summing to 13 min.", "r²SCAN+rVV10 relaxation, 5 runs (spin-polarised): from 16 s (6 atoms, 7×7×7 k-mesh, 4 steps) to 5.9 min (12 atoms, 512 k-points, 5 steps) on 16 vCPUs, summing to 13 min.", "r²SCAN+rVV10 single point with band energies (6 atoms, 1,024 k-points, bands at 72 k-points, spin-polarised): 25 s on 16 vCPUs (Intel Xeon).", "r²SCAN+rVV10 single point with density of states (6 atoms, 6×6×6 k-mesh, 12×12×12 k-mesh for the density of states, spin-polarised): 26 s on 4 vCPUs (AMD EPYC).", "r²SCAN+rVV10+SOC single point with density of states (6 atoms, 6×6×6 k-mesh, 12×12×12 k-mesh for the density of states): 4.3 min on 16 vCPUs (Intel Xeon).", "Together these used 8.6 vCPU-hours."]}}